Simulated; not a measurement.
{"formula": "RuAl", "space_group": "Pm-3m", "property": "vacancy", "of": {"defect": "Al vacancy", "ends_as": "Ru on Al's site beside a vacancy of Ru", "charge": 0}, "method": {"name": "r²SCAN supercell, relaxed in a fixed cell", "program": "dft", "known_error": "In 25 pure metals the vacancy's energy was 0.3 eV from the measured one on average and up to 1.1 eV off; no alloy or metallic compound was checked, and of magnetic compounds only two oxides, whose O vacancies were 0.3 and 0.9 eV too high."}, "notes": ["Those differ slightly, which adds to the error of any difference between the runs, and can by itself fail a check.", "It is in a supercell of 64 atoms that repeats every 10.3 Å.", "In the compound the chemical potential of Al is at most its element's, and wherever it is lower, the vacancy costs less by as much."], "caution": "Some of these results are doubtful; see the notes after them.", "values": {"formation_energy_with_its_atom_put_in_its_element_eV": 3.79, "the_same_with_no_atom_moved_eV": 4.94, "element_as": "fcc Al (space group Fm-3m)", "change_of_net_moment_muB": null}, "structure": {"cell": {"a": 2.982}, "sites": [["Ru", "1a", 0, 0, 0], ["Al", "1b", 0.5, 0.5, 0.5]], "relaxed_in": "r²SCAN", "starting_structure": "a measured one from the Crystallography Open Database"}, "ground_state": {"method": "r²SCAN", "program": "dft", "energy_above_hull_meV_per_atom": 0, "magnetic_order": "none"}, "notes_on_the_results": {"notes": ["The energy with no atom moved is rough, since it adds the gain by relaxing as found on the relaxation's coarser k-points.", "Relaxing moves the nearest atoms: 8 Ru by up to 2.45 Å inwards; 6 Al by under 0.01 Å on average. One Ru atom moves into the empty site and leaves its own, so the defect is an antisite beside a vacancy of Ru. The distances that shorten by 0.4 Å or more, to under 3.6 Å, are 3 Ru–Ru from 2.98 to 2.55 Å, 1 Ru–Ru from 5.17 to 2.62 Å, 3 Ru–Ru from 4.22 to 2.63 Å and 3 Al–Ru from 4.95 to 3.08 Å.", "The final run's finer k-points lowered the vacancy's energy by 0.08 eV, which is included. A learned potential (PET-OMat) gave DFT its first guess, and found no other low minimum by pushing the atoms around this vacancy. The potential also relaxed nearby atoms of other elements into the empty site. Only its lowest result was a further starting structure for DFT, with one Ru moved in from 2.6 Å away. That led to the lowest form. A form with the site still empty could persist behind a barrier, which wasn't calculated. Such a search can miss a still lower form. Also relaxed: the same site from its first guess, 0.74 eV higher (its largest move is Ru's 0.13 Å).", "It came out with a moment of 2.2 μB, which isn't settled, since r²SCAN gives false moments to some non-magnetic metals."]}, "run_times": {"this_property": ["The learned potential PET-OMat, relaxations of a supercell with a vacancy (63 atoms, 1 defect position): 26 s on 16 vCPUs (Intel Xeon).", "r²SCAN relaxation in a fixed cell, 2 runs (63 atoms, 3×3×3 k-mesh): 37 s (3 steps) and 2.8 min (spin-polarised, 5 steps) on 16 vCPUs.", "r²SCAN single point, 5 runs (63 atoms, spin-polarised): from 21 s (3×3×3 k-mesh) to 1.7 min (6×6×6 k-mesh) on 16 vCPUs (AMD EPYC), summing to 4.8 min.", "r²SCAN single point, 2 runs (2 atoms): 1 s (864 k-points) and 2 s (6,912 k-points) on 4 vCPUs (AMD EPYC).", "r²SCAN relaxation in a fixed cell, 2 runs (3×3×3 k-mesh): 3.5 min (63 atoms, 5 steps) and 3.7 min (64 atoms, 4 steps) on 4 vCPUs (Intel Xeon).", "r²SCAN relaxation in a fixed cell (63 atoms, 3×3×3 k-mesh, spin-polarised, 6 steps): 3.6 min on 16 vCPUs (Intel Xeon).", "r²SCAN single point, 4 runs (63 atoms, 3×3×3 k-mesh, spin-polarised): 4.0 to 11 min each on 4 vCPUs (Intel Xeon), summing to 26 min.", "r²SCAN single point (63 atoms, 6×6×6 k-mesh, spin-polarised): 18 min on 16 vCPUs (Intel Xeon).", "Together these used 10 vCPU-hours.", "Its runs, timed or not, include those on the perfect crystal, but not any shared ones behind its element's energy.", "Besides those, the learned potential PET-OMat, relaxations with an atom of another element moved into the empty site: 30 s on 16 vCPUs (AMD EPYC), for 3 vacancies at once."]}}